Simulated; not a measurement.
{"formula": "BaSi2", "space_group": "Pnma", "property": "point defect", "of": {"defect": "Ge on Si's site", "site": ["Si", "4c", 0.4141, 0.25, 0.5897]}, "method": {"name": "r²SCAN supercell at one k-point, searched from several starting structures in PBEsol, corrected for its size, and set against HSE06's band edges", "program": "VASP 6.6.1, with our DFT code for the band edges and the permittivity, and pydefect 0.10.1 for the correction", "known_error": "This sort of defect wasn't checked systematically, but donors' levels deeper than 0.1 eV were 0.4 eV from measured ones on average, and anion vacancies' 0.6 eV; formation energies were 0.5 eV off for Schottky and Frenkel pairs, nearly all in halides, and a like calculation of neutral oxygen vacancies was 0.8 eV off."}, "caution": "Some of these results are doubtful; see the notes after them.", "values": {"host_band_gap_eV": 1.28, "stable_charges": [0], "transition_levels": [], "formation_energy_with_fermi_level_at_valence_band_top_eV": {"+2": 0.35, "+1": 0.09, "0": 0.06, "-1": 1.53}, "formation_energy_with_fermi_level_in_mid_gap_eV": 0.06, "growth_for_these_energies": {"favours_the_defect": "most", "chemical_potentials_from_elements_at_0_K_eV": {"Ge": -0.44, "Si": -0.17}, "in_equilibrium_with": ["solid BaGe₂ from the Materials Project"]}}, "structure": {"cell": {"a": 9.019, "b": 6.762, "c": 11.604}, "sites": [["Ba", "4c", 0.0142, 0.25, 0.1922], ["Ba", "4c", 0.3418, 0.25, 0.9047], ["Si", "4c", 0.1981, 0.25, 0.4668], ["Si", "4c", 0.4141, 0.25, 0.5897], ["Si", "8d", 0.1948, 0.0733, 0.6446]], "relaxed_in": "r²SCAN", "starting_structure": "a measured one from the Crystallography Open Database"}, "ground_state": {"method": "r²SCAN", "program": "our DFT code", "energy_above_hull_meV_per_atom": 0, "magnetic_order": "none"}, "notes_on_the_results": {"notes": ["Charges from +2 to −2 were calculated, in a supercell of 48 atoms whose images lie 11.3 Å apart. There, at one mean-value k-point, away from Γ, VASP relaxed 19 defect structures with PBEsol, and then, with r²SCAN, the best at each charge that the defect held. A relaxation stops, often at its first step in the second functional, once it is predicted to gain under 4 meV more in the first or 8 meV in the second, and that gain is counted. One that runs out of steps may have up to 50 meV left. The size correction (after Kumagai and Oba) uses a static permittivity of 16.7 to 17.9 by axis. Of three sites it is on the one that is lowest at a charge of 0, by 0.04 and 0.06 eV in PBEsol. Its other charges were started only there, and on another site its levels may differ.", "Aligned by the mean electrostatic potential, HSE06's valence-band top lies 0.19 eV below r²SCAN's, and its conduction-band bottom 0.08 eV above r²SCAN's, whose gap is 1.01 eV with the supercell's settings. Unless it is said below, a deep level stays put while those edges move, so its depth changes by that edge's shift.", "The defect is neutral at every Fermi level, with no level in the gap. No positive state was found to be stable in the gap (though the crossing (+1/0) lies only 0.03 eV inside the valence band). No negative state was found to be stable in the gap (though the crossing (0/−1) lies only 0.19 eV inside the conduction band).", "At a charge of 0, it has 3 Si at 2.48 to 2.52 Å, where Si had 3 Si at 2.40 Å.", "At a charge of +2 it or the atoms near it can rearrange, but the best such structure that was found misses being stable by 0.29 eV where it comes nearest: it has 4 Si at 2.52 to 2.97 Å, where Si had 3 Si at 2.40 Å (of which 1 Si is now 3.60 Å away), and lies 1.1 Å off the site.", "At a charge of −1, where it isn't stable, the last carriers may be the band's own, which only so small a cell holds near the defect. An electron that might trap itself beside it wasn't sought. Only the nearest neighbours are listed, so longer bonds may be left out.", "The remaining notes are on the crystal's structure and ground state.", "The crystal's relaxation moved far from the starting structure.", "At its size, the gap in r²SCAN is typically 20 to 40% too narrow, by our tests, and can be under half the real one."]}, "run_times": {"this_property": ["Our DFT code, r²SCAN single point (24 atoms, 18 k-points): 18 s on 4 vCPUs (AMD EPYC).", "Our DFT code, HSE06 single point with band energies (24 atoms, 18 k-points, bands at 2 k-points): 2.4 min on 32 vCPUs (AMD EPYC).", "Our DFT code, r²SCAN single point with band energies (24 atoms, 32 k-points, bands at 4 k-points): 31 s on 4 vCPUs (AMD EPYC).", "Our DFT code, r²SCAN DFPT Γ-point phonons, permittivity and Born charges with their ground state (24 atoms, 36 k-points, further k-points of its own for the field's response): 2.4 min on 16 vCPUs (AMD EPYC).", "pydefect, finite-size charge corrections, 16 runs: 2 to 3 s each on 4 vCPUs (AMD EPYC), summing to 36 s.", "Its runs, timed or not, include those on the perfect crystal, and any on an element, but not those behind its hull of competing phases."]}}